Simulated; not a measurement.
{"formula": "KVO2(SeO4)·3H2O", "space_group": "P2_1", "property": "relaxed structure and formation energy", "method": {"name": "r²SCAN", "program": "dft", "known_error": "On oxides and halides in our tests, it missed measured formation enthalpies by 0.07 eV per atom and volumes by 1% on average. Its competing phases and elements may have used any of our builds. Put on one zero, their energies agreed within 0.13 meV per atom in nine of ten, but about one magnetic run in fifty ended in another state."}, "notes": ["The hull is built from a list of measured and predicted phases of these elements, in the same method. Most of those were relaxed by a learned potential and then loosely by DFT, which in a few left the potential's cell as it was.", "In our tests the cohesive energies of 22 transition metals missed by 0.4 eV per atom on average, and a compound carries its elements' errors in proportion.", "The formation energy leaves out zero-point energy, which matters with so much hydrogen.", "A label such as H1 counts that element's sites, in the structure's order.", "Our list of phases has no other structure of this formula, so none was compared.", "In a chromate or an alkali metal's vanadate, the gap in r²SCAN can be too wide, as four were by 15 to 23% in our tests."], "values": {"formation_energy_eV_per_atom": -1.378, "energy_above_hull_meV_per_atom": 3, "cohesive_energy_eV_per_atom": 4.02, "band_gap_eV": 3.25, "gap_is_direct": true, "least_direct_gap_eV": 3.25, "density_g_per_cm3": 2.68, "volume_Å3_per_atom": 10.99, "magnetic_order": "none", "dimensions_of_bonding": 3, "is_polar": true, "nearest_neighbours_Å": {"H–O": 0.97, "V–O": 1.61, "Se–O": 1.62, "K–O": 2.74}, "neighbours": {"K": "10 O at 2.74 to 3.22 Å [1 more O at 3.74 Å]", "V": "6 O (2 at 1.61 to 1.65 and 4 at 1.97 to 2.28 Å, the nearest two 104° apart) [VO₆ octahedron, uneven bonds, angles 76 to 104°]", "H1 and H2": "1 O at 0.98 to 0.99 Å, facing 1 O at 1.67 to 1.72 Å (O–H···O 173 to 176°)", "H3, H4 and H6": "1 O at 0.98 Å, facing 1 O at 1.78 to 1.86 Å (O–H···O 147 to 171°)", "H5": "1 O at 0.97 Å, facing 1 O at 2.13 Å (O–H···O 159°)", "Se": "4 O (1 at 1.62, 1 at 1.63 and 2 at 1.67 Å) [SeO₄ tetrahedron, angles 100 to 113°]", "O1": "1 V at 1.61 Å and 2 K at 2.99 and 3.00 Å", "O2 and O5": "2 H at 0.98 to 0.99 Å (102 to 108° apart), 1 V at 2.19 to 2.28 Å and 1 K at 2.86 to 3.05 Å", "O3 and O7": "1 Se at 1.67 Å, 1 V at 1.97 to 1.99 Å (Se–O–V 125 to 128°) and 1 K at 2.88 to 3.22 Å", "O4": "1 V at 1.65 Å and 1 K at 3.05 Å", "O6": "2 H at 0.97 and 0.98 Å (103° apart) and 1 K at 3.04 Å", "O8 and O9": "1 Se at 1.62 to 1.63 Å and 1 K at 2.74 to 2.88 Å"}, "shortest_distances_of_other_pairs_Å": {"K–V": 3.72}, "lowest_mixture_of_other_formulas": [{"formula": "H2O", "space_group": "Cmc2_1", "share_of_atoms": 0.417, "formation_energy_eV_per_atom": -1.045, "structure_is_from": "the Materials Project"}, {"formula": "KHSeO4", "space_group": "Pbca", "share_of_atoms": 0.389, "formation_energy_eV_per_atom": -1.193, "structure_is_from": "the Materials Project"}, {"formula": "V2O5", "space_group": "P4/n", "share_of_atoms": 0.194, "formation_energy_eV_per_atom": -2.478, "structure_is_from": "our own calculations"}], "energy_above_that_mixture_meV_per_atom": 3}, "structure": {"cell": {"a": 6.36, "b": 9.784, "c": 6.654, "beta": 107.19}, "sites": [["K", "2a", 0.185, 0.0035, 0.1781], ["V", "2a", 0.1196, 0.3487, 0.3868], ["H", "2a", 0.0355, 0.1164, 0.6537], ["H", "2a", 0.1809, 0.6194, 0.2698], ["H", "2a", 0.2673, 0.5573, 0.6938], ["H", "2a", 0.3098, 0.4246, 0.8178], ["H", "2a", 0.3914, 0.6843, 0.0844], ["H", "2a", 0.4785, 0.206, 0.6853], ["Se", "2a", 0.42, 0.8535, 0.7329], ["O", "2a", 0.0451, 0.2967, 0.1462], ["O", "2a", 0.0574, 0.5613, 0.2831], ["O", "2a", 0.1687, 0.8765, 0.5642], ["O", "2a", 0.1893, 0.208, 0.5261], ["O", "2a", 0.2038, 0.4664, 0.6964], ["O", "2a", 0.374, 0.7159, 0.2167], ["O", "2a", 0.4255, 0.4084, 0.415], ["O", "2a", 0.4595, 0.692, 0.7906], ["O", "2a", 0.4589, 0.9501, 0.938]], "relaxed_in": "r²SCAN", "before_relaxation": {"source": "a calculated one from the Materials Project", "space_group": "P2_1", "cell": {"a": 6.466, "b": 10.141, "c": 6.7, "beta": 107.79}, "sites": [["K", "2a", 0.195, 0, 0.183], ["V", "2a", 0.1114, 0.3506, 0.3881], ["H", "2a", 0.0371, 0.1161, 0.663], ["H", "2a", 0.173, 0.613, 0.255], ["H", "2a", 0.2642, 0.5573, 0.6861], ["H", "2a", 0.2931, 0.4281, 0.8159], ["H", "2a", 0.3842, 0.7037, 0.08], ["H", "2a", 0.4838, 0.2079, 0.6845], ["Se", "2a", 0.4305, 0.8468, 0.7343], ["O", "2a", 0.0369, 0.2985, 0.1428], ["O", "2a", 0.0487, 0.5589, 0.2703], ["O", "2a", 0.1784, 0.8817, 0.5693], ["O", "2a", 0.1788, 0.2126, 0.5336], ["O", "2a", 0.1946, 0.4704, 0.6887], ["O", "2a", 0.3667, 0.7155, 0.2191], ["O", "2a", 0.4197, 0.4044, 0.4167], ["O", "2a", 0.4577, 0.686, 0.779], ["O", "2a", 0.4822, 0.9312, 0.9541]]}}, "notes_on_the_results": {"notes": ["DFT reaches this structure both by itself and after a learned potential has taken the relaxation's first steps. No distortion of lower symmetry was looked for, except any that an order of spins or orbitals brings, so the crystal may be unstable against one.", "Through its 6 O, V shares corners with 2 Se. Through its 4 O, Se shares corners with 2 V. That count leaves out K.", "The formation energy is relative to bcc K, bcc V, H₂ molecules, trigonal Se and O₂ molecules.", "The V₂O₅ in the mixture lies 12 meV per atom below a measured form, which is in space group Pmmn (COD 2020756).", "The relaxed crystal is itself among the listed phases, one from the Materials Project, and the Materials Project or the COD lists a sample in its space group.", "No moments survive from a start with parallel spins.", "The band gap is direct, at the zone-boundary point k = (0.5, 0, 0). The valence bands are as high at a point near k = (0.29, 0, 0.09), to within 0.01 eV. Here k is in the reciprocal axes of the conventional cell."]}, "run_times": {"relaxation_and_ground_state": ["The learned potential PET-OMat, first guess at the structure, which DFT may not use (36 atoms): 10 s on 4 vCPUs (Intel Xeon).", "r²SCAN single point, 3 runs (36 atoms): from 15 s (24 k-points, spin-polarised) to 23 s (96 k-points) on 16 vCPUs (AMD EPYC), summing to 53 s.", "r²SCAN relaxation, 2 runs (36 atoms): 21 s (20 k-points, 8 steps) and 23 s (24 k-points, 10 steps) on 16 vCPUs (AMD EPYC).", "r²SCAN single point with band energies, 3 runs (36 atoms, 24 k-points): from 15 s (bands at 32 k-points) to 28 s (bands at 86 k-points) on 16 vCPUs (AMD EPYC), summing to 59 s.", "Together these used 42 vCPU-minutes."]}}